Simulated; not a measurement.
{"formula": "PdS", "space_group": "P4_2/m", "property": "point defect", "of": {"defect": "S vacancy"}, "method": {"name": "DD-RSH-CAM supercell at one k-point, with the atoms held where r²SCAN left them after a search in PBEsol, and corrected for its size", "program": "VASP 6.6.1, with our DFT code for the band gap and the permittivities, and pydefect 0.10.1 for the correction", "known_error": "Seven anion vacancies' levels were 0.2 eV from measured ones on average."}, "notes": ["Those differ slightly, which adds to the error of any difference between the runs, and can by itself fail a check.", "VASP then ran DD-RSH-CAM on three of the defect's structures and on the perfect cell, with the atoms held. Those are the states that were stable in r²SCAN or might become so, and the hybrid hasn't tested any other charge. The valence-band top is the perfect cell's highest level, moved by r²SCAN's step from its k-point to the true top, and the gap of 0.8 eV is DD-RSH-CAM's by our DFT code. DD-RSH-CAM's share of exact exchange falls from 100% at short range to 5% at long range, which is the inverse of the crystal's electronic permittivity, and is half way between at 0.3 Å. Where a band edge is made of d levels whose shell isn't full, DD-RSH-CAM's gap can be far too wide: by 1 to 3 eV in the monoxides from MnO to NiO (Liu et al., 2020, J. Phys.: Condens. Matter 32, 015502). In our tests it is 0.7 eV too wide in TiO₂, whose shell is empty, and in LiCoO₂, whose cobalt has no moment, it is 6.5 eV where HSE06 gives 4.2."], "caution": "Some of these results are doubtful; see the notes after them.", "structure": {"cell": {"a": 6.474, "c": 6.636}, "sites": [["Pd", "2c", 0, 0.5, 0], ["Pd", "2e", 0, 0, 0.25], ["Pd", "4j", 0.4681, 0.2573, 0], ["S", "8k", 0.193, 0.3079, 0.2287]], "relaxed_in": "r²SCAN", "starting_structure": "a measured one from the Crystallography Open Database"}, "values": {"host_band_gap_eV": 0.77, "stable_charges": [2, 1, 0], "further_charges_may_be_stable": true, "transition_levels": [{"charges": "+2/+1", "above_valence_band_eV": 0.35, "below_conduction_band_eV": 0.42}, {"charges": "+1/0", "above_valence_band_eV": 0.58, "below_conduction_band_eV": 0.19}]}, "ground_state": {"method": "r²SCAN", "program": "our DFT code", "energy_above_hull_meV_per_atom": 0, "magnetic_order": "none"}, "notes_on_the_results": {"notes": ["Charges from +2 to 0 were calculated, in a supercell of 64 atoms whose images lie 11.3 Å apart. There, at one mean-value k-point, away from Γ, VASP relaxed six defect structures with PBEsol, and then, with r²SCAN, the best at each charge that the defect held. A relaxation stops, often at its first step in the second functional, once it is predicted to gain under 4 meV more in the first or 8 meV in the second, and that gain is counted. One that runs out of steps may have up to 50 meV left. The size correction (after Kumagai and Oba) uses a static permittivity of 18 to 20 by axis, from our DFT code's perturbation theory with r²SCAN. That functional gives this crystal a direct gap of only 0.29 eV, so the permittivity is a rough one, from a coarse k-mesh that avoids the points of high symmetry.", "As the Fermi level rises through the gap, the defect's charge goes from +2 to +1, then 0. (+2/+1) lies 0.35 eV above the valence-band top and 0.42 eV below the conduction-band bottom. (+1/0) lies 0.58 eV above the valence-band top and 0.19 eV below the conduction-band bottom. No negative state was found to be stable in the gap.", "Counting from the valence-band top, the study from r²SCAN's energies, in HSE06's gap of 0.9 eV, has (+2/+1) at 0.60 eV; (+1/0) at 0.75 eV. That puts (+2/+1) 0.25 eV and (+1/0) 0.10 eV below HSE06's conduction-band bottom.", "At a charge of +2, its 4 nearest Pd (at first 2.33 to 2.36 Å away) move by under 0.05 Å on average. At a charge of +1, with one unpaired electron and 36% of the atoms' spin on three Pd, its 4 nearest Pd (at first 2.33 to 2.36 Å away) move about 0.05 Å inwards. At a charge of 0, its 4 nearest Pd (at first 2.33 to 2.36 Å away) move about 0.05 Å inwards.", "No run was made at a negative charge, since the search stops where PBEsol shows no level of the defect's own for more electrons, so such a state isn't ruled out.", "The charge +1 is stable by only 0.11 eV, which is within this method's error, so it may not be stable at all.", "The remaining notes are on the crystal's structure and ground state.", "In r²SCAN, a gap as narrow as this crystal's is often half the real one, or less."]}, "run_times": {"this_property": ["Our DFT code, r²SCAN DFPT permittivity and Born charges with their ground state (16 atoms, 128 k-points, 128-point k-mesh for the density and further k-points of its own for the field's response): 5.8 min on 4 vCPUs (Intel Xeon Platinum 8488C).", "Our DFT code, RPA@r²SCAN dielectric matrix at one q-point with its ground state (16 atoms, 2 k-points, 1,160 empty bands, 150 eV screening cutoff): 18 s on 16 vCPUs (AMD EPYC).", "Our DFT code, DD-RSH-CAM single point, 2 runs (16 atoms, 54 k-points): 57 to 63 s each on 16 vCPUs (AMD EPYC).", "Our DFT code, DD-RSH-CAM's screened stand-in single point with band energies, 2 runs (16 atoms, 54 k-points): 69 s (bands at 4 k-points) and 85 s (bands at 3 k-points) on 16 vCPUs.", "Our DFT code, r²SCAN single point (16 atoms, 36 k-points): 7 s on 4 vCPUs (Intel Xeon 6975P-C).", "Our DFT code, HSE06 single point with band energies (16 atoms, 54 k-points, bands at 4 k-points): 82 s on 16 vCPUs (AMD EPYC).", "Our DFT code, HSE06 single point (16 atoms, 54 k-points): 77 s on 16 vCPUs (Intel Xeon).", "Our DFT code, r²SCAN single point with band energies (16 atoms, 5×5×5 k-mesh, bands at 4 k-points): 16 s on 4 vCPUs (Intel Xeon Platinum 8488C).", "Our DFT code, r²SCAN DFPT permittivity and Born charges with their ground state (16 atoms, 32 k-points): 11 min on 4 vCPUs (Intel Xeon Platinum 8488C).", "Our DFT code, r²SCAN DFPT Γ-point phonons with their ground state (16 atoms, 32 k-points): 68 min on 4 vCPUs (Intel Xeon Platinum 8259CL).", "pydefect, finite-size charge corrections, 7 runs: 2 to 3 s each on 4 vCPUs, summing to 19 s.", "Its runs, timed or not, include those on the perfect crystal, and the semilocal search for the defect's structures."]}}